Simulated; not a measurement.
{"formula": "C10H13NO", "space_group": "P1", "property": "orbital make-up of the electronic states", "method": {"name": "r²SCAN+rVV10, with Löwdin's projections of the states", "program": "our DFT code", "known_error": "In our tests on 61 crystals, our DFT code and VASP agreed within 0.05 eV on a centre and 1 point on a share nine times in ten, but another choice of orbitals often changes a share by 10 to 60% of itself, and typically moves a centre by 0.1 eV, or by 0.3 for an early metal's d and 0.7 for a metal's p."}, "notes": ["Our DFT code projects the states on free atoms' orbitals, made orthogonal by Löwdin's method, and our own script averages over energy, so counts and shares are approximate.", "A shell's centre is the mean energy of the middle 80% of its filled states, over all its element's atoms, and its marks are the means around their 10% and 90% points. Its count includes its share of the bonds, so a formally empty shell has one too.", "What a shell has below the lowest energy that is counted, as in the 2s bands of N, O and F, is left out, so its count can be short.", "Energies are from the valence-band top, and states are counted down to −12 eV. A shell may have gaps between its marks, so its centre is a mean and needn't be a level. Weight in a distant band can pull a mark far out, and the centre too.", "The shares of the highest filled and the lowest empty state are means over any states that are degenerate with them. Those within 0.3 eV can differ, since a flatter band nearby can outweigh that state.", "The rest of the states lies in shells that aren't named, such as most elements' outer s, or in no orbital, as between the atoms.", "The remaining notes are on the crystal's structure and ground state.", "In a crystal of molecules, the gap in r²SCAN+rVV10 was typically 35 to 45% narrower than by G₀W₀ in our tests."], "structure": {"cell": {"a": 5.194, "b": 9.316, "c": 9.653, "alpha": 94.76, "beta": 104.43, "gamma": 105.5}, "sites": [["C", "1a", 0, 0, 0], ["C", "1a", -0.0077, 0.143, 0.3704], ["C", "1a", 0.0304, 0.1455, 0.9366], ["C", "1a", 0.0888, 0.4237, 0.2757], ["C", "1a", 0.1437, 0.5744, 0.2218], ["C", "1a", 0.2581, 0.2454, 0.4136], ["C", "1a", 0.2777, 0.7012, 0.3514], ["C", "1a", 0.3059, 0.3847, 0.3667], ["C", "1a", 0.3315, 0.5834, 0.121], ["C", "1a", 0.3919, 0.7319, 0.0634], ["C", "1a", 0.6054, 0.0326, 0.7149], ["C", "1a", 0.6636, 0.4127, 0.831], ["C", "1a", 0.7039, 0.5515, 0.7828], ["C", "1a", 0.754, 0.1591, 0.8441], ["C", "1a", 0.7748, 0.1812, 0.2809], ["C", "1a", 0.7931, 0.3096, 0.79], ["C", "1a", 0.8228, 0.3204, 0.2334], ["C", "1a", 0.8758, 0.5899, 0.6937], ["C", "1a", 0.9635, 0.3488, 0.6992], ["C", "1a", 1.005, 0.4877, 0.6517], ["H", "1a", 0.0656, 0.2708, 0.6644], ["H", "1a", 0.1169, 0.2416, 0.0249], ["H", "1a", 0.1388, 0.5155, 0.5816], ["H", "1a", 0.1792, 0.1572, 0.8724], ["H", "1a", 0.2003, -0.0027, 0.0676], ["H", "1a", 0.2006, 0.7471, -0.0027], ["H", "1a", 0.1919, 0.8402, 0.497], ["H", "1a", 0.2294, 0.4901, 0.0307], ["H", "1a", 0.4291, 0.2177, 0.4848], ["H", "1a", 0.4911, 0.8274, 0.1517], ["H", "1a", 0.532, 0.7353, -0.0044], ["H", "1a", 0.5135, 0.4642, 0.4026], ["H", "1a", 0.525, 0.5647, 0.1808], ["H", "1a", 0.5284, 0.3838, 0.9004], ["H", "1a", 0.5659, 0.1032, 0.249], ["H", "1a", 0.5974, 0.6289, 0.8135], ["H", "1a", 0.6105, 0.1509, 0.9111], ["H", "1a", 0.6512, 0.3491, 0.1637], ["H", "1a", 0.6713, 0.8913, 0.5624], ["H", "1a", 0.8585, 0.9902, 0.0677], ["H", "1a", 0.9076, 0.6982, 0.6566], ["H", "1a", 0.8986, 0.7228, 0.3664], ["H", "1a", 0.9206, 0.901, 0.9153], ["H", "1a", 0.9738, 0.0057, 0.6893], ["H", "1a", 0.9443, 0.5871, 0.1618], ["H", "1a", 0.9546, 0.0344, 0.407], ["O", "1a", 0.3463, 0.9913, 0.6686], ["O", "1a", 0.5349, 0.7448, 0.4045], ["N", "1a", 0.1091, 0.7599, 0.4058], ["N", "1a", 0.7629, 0.973, 0.6525]], "relaxed_in": "r²SCAN+rVV10", "starting_structure": "a measured one from the Crystallography Open Database"}, "values": {"filled_shells": {"C 2p": {"electrons_per_atom": 2.8, "centre_eV": -4.18, "lower_mark_eV": -8.5, "upper_mark_eV": -0.8}, "H 1s": {"electrons_per_atom": 0.7, "centre_eV": -5.07, "lower_mark_eV": -9.4, "upper_mark_eV": -2.3}, "O 2p": {"electrons_per_atom": 4.7, "centre_eV": -2.81, "lower_mark_eV": -6.6, "upper_mark_eV": -0.5}, "N 2p": {"electrons_per_atom": 4.1, "centre_eV": -5.16, "lower_mark_eV": -9.3, "upper_mark_eV": -0.8}}, "shares_within_0.3_eV_of_the_valence_band_top_percent": {"C 2p": 80, "O 2p": 14, "N 2p": 2, "H 1s": 1, "the rest": 2}, "shares_within_0.3_eV_of_the_conduction_band_bottom_percent": {"C 2p": 84, "O 2p": 3, "N 2p": 3, "H 1s": 2, "the rest": 9}, "shares_of_the_highest_filled_state_percent": {"C 2p": 71, "O 2p": 23, "N 2p": 3, "H 1s": 1, "the rest": 2}, "shares_of_the_lowest_empty_state_percent": {"C 2p": 88, "H 1s": 1, "O 2p": 1, "N 2p": 1, "the rest": 9}}, "ground_state": {"method": "r²SCAN+rVV10", "program": "our DFT code", "energy_above_hull_meV_per_atom": 106, "magnetic_order": "none"}, "notes_on_the_results": {"notes": ["The remaining notes are on the crystal's structure and ground state.", "Its volume ends 6% smaller than in the measured structure from which it began. The calculation leaves out thermal and zero-point expansion."]}, "run_times": {"this_property": ["Our DFT code, r²SCAN+rVV10 single point with density of states (50 atoms, 45 k-points, 504-point k-mesh for the density of states): 3.0 min on 16 vCPUs (AMD EPYC)."]}}